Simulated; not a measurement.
{"formula": "MgAlO(PO4)", "space_group": "P2_1/c", "property": "electric field gradients and quadrupole couplings", "method": {"name": "r²SCAN", "program": "dft", "known_error": "In our tests on 74 crystals, 83 quadrupole couplings of various elements lay typically 10% from the measured ones, and within 25% four times in five, though small ones can be far off."}, "notes": ["The gradients are for atoms at rest. Vzz is the tensor's principal value of largest size. A coupling is the size of eQVzz/h, for the isotope's tabulated quadrupole moment Q (Stone, IAEA, INDC(NDS)-0833, 2021). A site's number counts its element's sites in the structure's order.", "The remaining notes are on the crystal's structure and ground state.", "The gap in r²SCAN is typically 20 to 30% too narrow, by our tests."], "structure": {"cell": {"a": 7.111, "b": 10.342, "c": 5.454, "beta": 98.51}, "sites": [["Mg", "4e", 0.0154, 0.1421, 0.1162], ["Al", "4e", 0.36, 0.1747, 0.5573], ["P", "4e", 0.2188, 0.5983, 0.9327], ["O", "4e", 0.0857, 0.6846, 0.0599], ["O", "4e", 0.1107, 0.5457, 0.688], ["O", "4e", 0.2688, 0.2191, 0.2554], ["O", "4e", 0.2853, 0.015, 0.6069], ["O", "4e", 0.3914, 0.6768, 0.8819]], "relaxed_in": "r²SCAN", "starting_structure": "a calculated one from the Materials Project"}, "values": {"sites": {"Mg": {"Vzz_1e21_V_per_m2": 1.78, "asymmetry": 0.78, "isotope": "25Mg", "quadrupole_coupling_size_MHz": 8.57, "highest_NQR_line_MHz": 2.35}, "Al": {"Vzz_1e21_V_per_m2": 1.54, "asymmetry": 0.57, "Vzz_axis": "at 89° to its shortest bond (to O)", "isotope": "27Al", "quadrupole_coupling_size_MHz": 5.45, "highest_NQR_line_MHz": 1.55}, "P": {"Vzz_1e21_V_per_m2": 1.36, "asymmetry": 0.1}, "O1": {"Vzz_1e21_V_per_m2": 8.94, "asymmetry": 0.56, "isotope": "17O", "quadrupole_coupling_size_MHz": 5.54, "highest_NQR_line_MHz": 1.58}, "O2": {"Vzz_1e21_V_per_m2": 8.95, "asymmetry": 0.32, "isotope": "17O", "quadrupole_coupling_size_MHz": 5.54, "highest_NQR_line_MHz": 1.63}, "O3": {"Vzz_1e21_V_per_m2": -3.33, "asymmetry": 0.68, "isotope": "17O", "quadrupole_coupling_size_MHz": 2.06, "highest_NQR_line_MHz": 0.575}, "O4": {"Vzz_1e21_V_per_m2": 9.69, "asymmetry": 0.27, "isotope": "17O", "quadrupole_coupling_size_MHz": 6.0, "highest_NQR_line_MHz": 1.77}, "O5": {"Vzz_1e21_V_per_m2": 10.3, "asymmetry": 0.13, "isotope": "17O", "quadrupole_coupling_size_MHz": 6.4, "highest_NQR_line_MHz": 1.91}}}, "ground_state": {"method": "r²SCAN", "program": "dft", "energy_above_hull_meV_per_atom": 0, "magnetic_order": "none"}, "notes_on_the_results": {"notes": ["By Löwdin's projections, Al's p orbital along the axis of Vzz holds 0.39 electrons, and the two across it 0.39 each on average. These counts move charge from anions to cations, so they compare only between sites with like neighbours, and to about 0.03 electron. In our tests an imbalance of under 0.2 electron followed the gradient poorly."]}, "run_times": {"this_property": ["r²SCAN single point with electric field gradients (32 atoms, 108 k-points): 10 s on 16 vCPUs (AMD EPYC).", "r²SCAN single point (32 atoms, 108 k-points): 18 s on 16 vCPUs (AMD EPYC).", "Together these used 7.5 vCPU-minutes."]}}